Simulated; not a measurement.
{"material": "amorphous Si₅₄Mg₂₆Ti₂₀ oxide", "nominal_atomic_percent": {"Mg": 9.49, "O": 63.5, "Si": 19.71, "Ti": 7.3}, "how_its_cells_were_made": "The learned potential PET-MAD-S 1.6 cooled 6 melts of about 100 atoms (starting temperature 3600 to 4300 K) at 80 to 94 K/ps, with its pressure corrected to DFT's, to 45% of their starting temperature, and then to 300 K in a few ps. VASP, in r²SCAN+rVV10 without spin, then relaxed each glass's atoms and volume at 0 K. Springs kept the hot anions from pairing. So fast a quench leaves more disorder than a real glass has, and the composition may really crystallise or unmix.", "cell": "Number 6 of 6. One cell's values scatter about the glass's.", "atoms_in_the_cell": {"Mg": 10, "O": 64, "Si": 20, "Ti": 7}, "structure": {"method": "A learned potential's quench, last relaxed in r²SCAN+rVV10 by our DFT code.", "cubic_cell_side_angstrom": 10.822, "positions_angstrom": {"Mg": [[8.34, 5.77, 7.66], [9.85, 2.74, 8.94], [5.12, 7.03, 8.85], [0.77, 7.18, 2.89], [6.47, 0.23, 2.52], [10.26, 4.35, 4.09], [5.73, 3.38, 7.49], [4.81, 3.97, 3.99], [1.88, 7.45, 10.56], [7.62, 10.43, 5.1]], "O": [[8.03, 10.73, 9.52], [3.34, 10.3, 0.9], [9.06, 0.92, 4.92], [0.68, 4.91, 10.74], [1.4, 8.49, 1.37], [10.3, 2.57, 3.02], [6.15, 5.41, 4.59], [2.16, 4.61, 8.43], [6.81, 7.08, 7.68], [9.09, 1.33, 7.65], [0.97, 0.75, 5.31], [2.01, 3.79, 6.01], [5.2, 2.85, 5.57], [8.77, 8.19, 9.11], [4.19, 0.3, 9.29], [7.33, 4.35, 6.79], [5.72, 2.98, 2.61], [8.74, 5.72, 5.17], [0.1, 9.43, 8.21], [2.96, 4.74, 3.9], [4.64, 0.5, 6.64], [5.32, 8.3, 2.2], [3.43, 1.31, 4.42], [10.08, 5.71, 2.64], [7.2, 10.21, 7.06], [3.19, 6.21, 6.01], [0.72, 5.84, 4.78], [10.01, 0.14, 2.56], [7.64, 6.74, 2.58], [1.61, 3.02, 1.54], [2.74, 7.36, 3.64], [4.69, 8.7, 10.32], [2.96, 9.66, 5.07], [10.14, 8.41, 3.63], [0.94, 0.24, 0.57], [3.26, 4.11, 10.69], [8.09, 8.35, 5.46], [9.94, 7.18, 7.04], [7.96, 4.27, 1.68], [9.28, 8.99, 1.09], [3.36, 6.55, 9.73], [10.16, 3.25, 5.7], [6.54, 10.11, 0.79], [6.87, 7.77, 10.75], [9.13, 6.12, 0.29], [6.56, 1.8, 8.22], [0.67, 2.43, 7.85], [3.36, 2.42, 7.86], [5.48, 7.98, 4.97], [2.02, 8.25, 7.0], [4.79, 5.84, 2.56], [7.92, 1.66, 2.52], [7.91, 3.56, 4.16], [0.19, 7.02, 9.46], [7.85, 9.77, 3.24], [2.34, 9.18, 9.51], [9.55, 4.78, 8.89], [5.98, 0.47, 4.41], [4.91, 4.88, 8.59], [4.63, 8.41, 7.3], [1.79, 10.65, 2.99], [2.2, 5.76, 1.65], [10.1, 2.38, 0.01], [2.24, 0.08, 7.62]], "Si": [[2.13, 5.23, 5.28], [1.71, 9.45, 7.99], [3.65, 9.93, 10.19], [9.31, 1.37, 3.4], [1.81, 10.05, 1.5], [8.7, 5.73, 1.81], [4.87, 1.3, 5.22], [9.29, 9.45, 2.63], [7.63, 0.64, 8.1], [7.27, 3.19, 2.67], [2.25, 0.18, 4.49], [10.24, 5.63, 10.05], [1.99, 3.29, 7.54], [7.44, 4.69, 5.24], [1.94, 4.36, 0.76], [3.66, 0.83, 7.85], [3.24, 6.04, 2.9], [5.8, 8.67, 0.73], [3.48, 5.0, 9.32], [10.17, 8.02, 8.41]], "Ti": [[6.36, 8.44, 6.67], [3.46, 8.05, 5.76], [8.11, 9.22, 10.5], [9.5, 7.38, 5.2], [6.02, 7.03, 3.4], [0.23, 1.79, 1.29], [10.41, 1.68, 6.24]]}}, "density": {"method": "The volume that VASP's r²SCAN+rVV10 gave after the learned potential's quench.", "known_error": "It was 4% from the measured density (root mean square) in 45 oxide glasses and dense films.", "g_per_cm3": 2.83}, "thermal_conductivity": {"method": "Calculated by the harmonic theory of Allen and Feldman, in r²SCAN+rVV10 without spin, by our plane-wave PAW DFT code. That relaxed the cell's atoms again at its volume, to 0.003 eV/Å, and found its force constants by perturbation theory, at 500 eV and Γ. They were interpolated to 4×4×4 wavevectors, with the long-ranged forces of the Born charges. A mode's diffusivity sums its couplings to the others by the heat flux, and we gave that sum's delta function a Gaussian's standard deviation of 1.4 meV, which is four spacings of the lower half of the modes. The modes have Bose–Einstein statistics, and the structure is frozen at every temperature. Anharmonicity, the long free paths of sound waves, any electrons' heat and a film's interfaces are left out.", "known_error": "It usually reads low, and it failed its check on films. For about 55 bulk oxide glasses at room temperature, it gave a median 0.8 of the measured value, and 0.65 to 1.1 for eight in ten. About a quarter of those were measured as diffusivities, which we multiplied by our own heat capacities. For 19 oxide and nitride films the median was 0.8 too, but that range was 0.5 to 1.6, and it predicted the changes between one laboratory's films no better than assuming none. In–Zn and In–Ga–Zn oxides read 0.45 to 0.75, and no oxide of Hf or Zr could be checked. Other temperatures are nearly unchecked, and the cold values can be much lower still, as Si₃N₄'s was at 100 K.", "at_300_k_w_per_m_k": 1.0, "along_x_y_and_z_at_300_k_w_per_m_k": [0.94, 0.991, 1.08], "by_temperature_w_per_m_k": {"100 K": 0.481, "150 K": 0.688, "200 K": 0.83, "250 K": 0.93, "300 K": 1.0, "400 K": 1.1, "500 K": 1.16, "600 K": 1.2}}, "dielectric_response": {"method": "Perturbation theory in r²SCAN+rVV10 by our DFT code, on a shifted 2×2×2 mesh, with the ions' part from the harmonic modes at Γ. One soft mode can dominate that part in a cell.", "known_error": "These weren't themselves checked against measurements. In 356 oxide cells both constants were a median 2% above those of a method in VASP, whose static constant erred by about 25% against measured oxides. That one was 1.6 to 1.8 times too high for five of nine films with much La or Zr, and only 0.4 to 0.6 of the four highest measured constants, those of Nb₂O₅, SrTa₂O₆, LaLuO₃ and a bismuth borate.", "electronic_dielectric_constant": 2.86, "static_dielectric_constant": 8.15, "mean_born_charges_e": {"Mg": 2.12, "O": -1.81, "Si": 3.32, "Ti": 4.02}}, "run_times": ["r²SCAN+rVV10 relaxation, perturbation theory with a field and Allen–Feldman sums in our DFT code (101 atoms): 518 s on 16 vCPUs (AMD EPYC)."]}